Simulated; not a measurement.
{"formula": "CdF2", "space_group": "Fm-3m", "property": "infrared spectrum", "method": {"name": "r²SCAN, from the harmonic vibrations at Γ and the Born charges", "program": "our DFT code", "known_error": "In our tests of r²SCAN on 200 measured infrared and Raman lines of 41 crystals, half of the frequencies were within 1.6% and nine in ten within 7%, soft ones worst, but no intensity was compared with a measurement."}, "notes": ["By symmetry, the optical modes are T2g, seen in Raman spectra alone; and T1u, seen in infrared spectra alone.", "The lines are at their harmonic, transverse frequencies. Stability away from Γ wasn't calculated. Intensities are areas, averaged over directions and for a mole of the formula as it's written. A relative one has the largest as 100, and is null where symmetry forbids the line. Only the main shares of the kinetic energy are given.", "The remaining notes are on the crystal's structure and ground state.", "The gap of a halide in r²SCAN is typically 25 to 35% too narrow, by our tests."], "values": {"infrared_active_lines": 1, "strongest_line_cm-1": 224, "its_intensity_km_per_mol": 615, "total_intensity_km_per_mol": 615, "highest_polar_longitudinal_frequency_cm-1": 388, "lines": [{"frequency_cm-1": 224, "symmetry": "T1u", "relative_intensity": 100, "raman_active": false, "kinetic_energy": "F 75%, Cd 25%"}, {"frequency_cm-1": 313, "symmetry": "T2g", "relative_intensity": null, "raman_active": true, "kinetic_energy": "F 100%"}]}, "measured": ["The measured highest Raman-active phonon that isn't an LO mode is 315 cm⁻¹, by Raman scattering, on a crystal (Krishnamurthy and Soots, Canadian Journal of Physics, 1970).", "A measured frequency includes anharmonicity, which a harmonic one leaves out, and a mode that the measurement doesn't see can lie higher.", "Measured: zone-centre LO phonon 381 cm⁻¹ (fluorite, far-IR reflectance).", "Measured: zone-centre LO phonon 380 cm⁻¹ (fluorite, 298 K)."], "structure": {"cell": {"a": 5.389}, "sites": [["Cd", "4a", 0, 0, 0], ["F", "8c", 0.25, 0.25, 0.25]], "relaxed_in": "r²SCAN", "starting_structure": "a measured one from the Crystallography Open Database"}, "ground_state": {"method": "r²SCAN", "program": "our DFT code", "energy_above_hull_meV_per_atom": 0, "magnetic_order": "none"}, "notes_on_the_results": {"notes": ["The Born charges, as means over directions and each element's atoms, are 2.44 for Cd and −1.22 for F. A flat surface's strongest phonon polariton, at which the permittivity is −1, lies at 350 cm⁻¹.", "The remaining notes are on the crystal's structure and ground state.", "Only estimates put some other structures of this formula higher, so one may still be lower. They rest on stored DFT results in our DFT code's r²SCAN+rVV10 and VASP's r²SCAN+D4, shifted by a fit to the scale of our DFT code's r²SCAN. Only the shift depends on structures that a learned potential relaxed."]}, "run_times": {"this_property": ["Our DFT code, r²SCAN DFPT Γ-point phonons, permittivity and Born charges with their ground state (3 atoms, 6×6×6 k-mesh, further k-points of its own for the field's response): 11 s on 4 vCPUs (AMD EPYC)."]}}